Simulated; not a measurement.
{"material": "amorphous Ge₃₈Sb₆Te₂₉Se₂₇", "nominal_atomic_percent": {"Ge": 38.0, "Sb": 6.0, "Se": 27.0, "Te": 29.0}, "how_its_cells_were_made": "A learned potential (a NEP) cooled 6 melts of about 100 atoms (starting temperature 1200 K) at 0.7 K/ps, under 0.3 GPa, and another, PET-MAD, annealed them. VASP, in r²SCAN+rVV10 without spin, then relaxed each glass's atoms and volume at 0 K. The melts were cooled under a load, which was chosen to bring six trial glasses near their measured densities. So fast a quench leaves more disorder than a real glass has, and the composition may really crystallise or unmix.", "cell": "Number 6 of 6. One cell's values scatter about the glass's.", "atoms_in_the_cell": {"Ge": 38, "Sb": 6, "Se": 27, "Te": 29}, "structure": {"method": "A learned potential's quench, last relaxed in r²SCAN+rVV10 by our DFT code.", "cubic_cell_side_angstrom": 14.336, "positions_angstrom": {"Ge": [[12.38, 4.24, 6.59], [2.97, 9.55, 4.72], [2.31, 4.72, 13.56], [3.29, 7.36, 5.88], [8.16, 4.57, 9.35], [9.25, 11.81, 5.97], [13.19, 2.63, 11.55], [12.28, 12.78, 3.46], [12.25, 2.01, 2.69], [6.59, 4.04, 2.37], [11.01, 5.26, 10.33], [10.1, 12.78, 0.11], [8.92, 9.54, 8.99], [11.03, 4.1, 1.95], [8.46, 8.74, 1.73], [13.91, 1.29, 4.43], [4.51, 6.42, 9.04], [10.94, 0.91, 6.75], [0.44, 8.85, 8.29], [13.89, 12.57, 1.43], [1.29, 1.09, 7.79], [5.65, 12.7, 5.84], [0.11, 5.12, 0.47], [6.17, 5.21, 5.83], [7.6, 5.99, 11.29], [10.66, 6.24, 3.3], [8.45, 6.16, 4.56], [4.74, 10.17, 8.8], [4.56, 3.53, 13.69], [7.14, 10.4, 5.73], [1.59, 8.44, 1.22], [1.11, 12.59, 13.68], [6.35, 11.53, 0.83], [7.22, 12.54, 11.64], [0.14, 14.0, 11.4], [2.75, 1.87, 10.66], [8.67, 1.55, 12.13], [11.97, 9.27, 6.63]], "Sb": [[4.3, 1.8, 4.65], [13.72, 9.93, 11.65], [3.83, 11.84, 1.92], [4.44, 7.54, 12.98], [10.69, 13.29, 10.22], [1.74, 1.67, 1.39]], "Se": [[5.17, 2.24, 1.26], [6.71, 2.91, 4.68], [10.81, 2.86, 5.21], [13.3, 12.1, 10.26], [6.25, 7.72, 10.41], [14.01, 7.45, 0.2], [12.9, 13.77, 5.64], [7.0, 11.07, 8.23], [7.09, 7.18, 2.84], [4.73, 9.64, 3.17], [2.71, 6.02, 11.63], [12.16, 11.37, 0.26], [5.3, 7.82, 7.09], [2.98, 13.97, 14.24], [2.3, 3.16, 8.76], [1.28, 2.54, 12.43], [8.92, 14.13, 5.84], [10.57, 11.24, 7.95], [9.89, 5.89, 8.28], [2.31, 13.93, 10.11], [10.69, 7.92, 1.52], [3.86, 5.31, 4.81], [14.24, 10.45, 6.66], [9.84, 3.0, 10.19], [10.8, 0.29, 12.59], [1.54, 0.2, 3.56], [0.32, 2.93, 5.95]], "Te": [[9.44, 11.04, 11.57], [13.49, 0.85, 0.53], [7.08, 9.34, 13.85], [12.66, 6.52, 4.96], [13.56, 5.06, 10.47], [6.92, 13.79, 13.91], [11.08, 10.59, 4.29], [0.52, 4.25, 2.84], [5.13, 2.02, 11.67], [8.28, 11.24, 2.6], [8.99, 8.3, 6.11], [1.29, 6.56, 7.37], [10.36, 0.03, 2.53], [0.69, 9.42, 3.45], [2.63, 10.21, 13.93], [8.83, 3.02, 1.09], [13.18, 1.11, 9.25], [1.89, 9.64, 10.32], [3.46, 6.6, 1.25], [6.44, 5.49, 13.69], [7.77, 0.06, 9.91], [12.45, 8.42, 9.48], [5.59, 13.89, 3.37], [3.21, 11.63, 6.35], [9.89, 6.81, 12.17], [5.82, 3.98, 8.4], [4.62, 0.55, 7.15], [4.97, 11.35, 11.35], [12.08, 4.49, 13.92]]}}, "density": {"method": "The volume that VASP's r²SCAN+rVV10 gave after the learned potential's quench.", "known_error": "It was about 4% under the measured density in 32 chalcogenide glasses and films.", "g_per_cm3": 5.25}, "thermal_conductivity": {"method": "Calculated by the harmonic theory of Allen and Feldman, in r²SCAN+rVV10 without spin, by our plane-wave PAW DFT code. That relaxed the cell's atoms again at its volume, to 0.003 eV/Å, and found its force constants by perturbation theory, at 300 eV and Γ. They were interpolated to 4×4×4 wavevectors. The long-ranged forces of the Born charges are left out in this cell, where the filled and empty levels at that k-point, which may be a defect's, lie within 0.5 eV, and the levels there are smeared by 0.05 eV. A mode's diffusivity sums its couplings to the others by the heat flux, and we gave that sum's delta function a Gaussian's standard deviation of 0.34 meV, which is four spacings of the lower half of the modes. The modes have Bose–Einstein statistics, and the structure is frozen at every temperature. Anharmonicity, the long free paths of sound waves, any electrons' heat and a film's interfaces are left out.", "known_error": "It usually reads low, and it failed its check on changes. For about 35 chalcogenide glasses and films at room temperature, it gave a median of about 0.75 of the measured value, and 0.6 to 1.15 for eight in ten. Most bulk selenides read about 0.7, as did Ge₂Sb₂Te₅, the best-measured film, while one laboratory's films and two Te-rich glasses mostly read high. It followed the changes among bulk Ge–Ga–Se glasses, but among like tellurides it did worse than assuming none. Other temperatures are unchecked, and many such glasses soften or crystallise below 600 K.", "at_300_k_w_per_m_k": 0.167, "along_x_y_and_z_at_300_k_w_per_m_k": [0.164, 0.17, 0.168], "by_temperature_w_per_m_k": {"100 K": 0.153, "150 K": 0.162, "200 K": 0.165, "250 K": 0.166, "300 K": 0.167, "400 K": 0.168, "500 K": 0.169, "600 K": 0.169}}, "run_times": ["r²SCAN+rVV10 relaxation, perturbation theory and Allen–Feldman sums in our DFT code (100 atoms): 933 s on 16 vCPUs (AMD EPYC)."]}